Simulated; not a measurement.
{"formula": "Sr2RhO4", "space_group": "I4/mmm", "property": "dilute substitutional solute", "of": {"solute": "Fe"}, "method": {"name": "r²SCAN supercell, relaxed in a fixed cell and corrected for its strain", "program": "dft", "known_error": "In pure non-magnetic metals, plain r²SCAN missed 22 measured heats of solution by 0.13 eV on average and up to 0.5, 32 changes of volume by 0.6 Å³ and up to 3.8, with transition metals' the worst, and 18 bindings with a vacancy by 0.07 eV and up to 0.2, and all three heats at saturation were 0.3 to 0.7 eV too high; no compound was checked; no magnet was checked in this functional."}, "notes": ["One atom of Fe took the place of one of Rh or Sr or O in a ferromagnetic supercell of 63 atoms that repeats every 10.4 Å, and the atoms were relaxed in the fixed cell. Each of four unlike sites was calculated.", "An element's sites are numbered in the order in which the structure lists them.", "The remaining notes are on the crystal's structure and ground state.", "A real form can lie above another if it is made at high pressure or temperature. DFT can also misrank two forms, as r²SCAN puts rutile above anatase, and hcp Co above bcc.", "Without a U, r²SCAN can turn an insulating oxide or halide with moments into a metal.", "r²SCAN can give a metal moments that are too large, or that the real one lacks, and can choose the wrong order."], "caution": "Some of these results are doubtful; see the notes after them.", "values": {"replaces": "Rh", "heat_of_solution_from_its_element_eV": -3.6, "chemical_potential_of_the_replaced_atom_for_that_heat_from_its_element_eV": -1.28, "heat_of_solution_at_saturation_eV": -0.07, "change_of_volume_Å3_per_solute_atom": -1.7, "solute_moment_μB": 3.6}, "structure": {"cell": {"a": 3.889, "c": 12.643}, "sites": [["Sr", "4e", 0, 0, 0.3545], ["Rh", "2a", 0, 0, 0], ["O", "4c", 0, 0.5, 0], ["O", "4e", 0, 0, 0.162]], "relaxed_in": "r²SCAN", "starting_structure": "a calculated one from the Materials Project"}, "ground_state": {"method": "r²SCAN", "program": "dft", "energy_above_hull_meV_per_atom": 12, "magnetic_order": "ferromagnetic", "kind_of_order_is_decided_in_this_method": false}, "notes_on_the_results": {"notes": ["Those differ slightly, which adds to the error of any difference between the runs, and can by itself fail a check.", "Its heat of solution on Rh is −3.60 eV, counted from ferromagnetic bcc Fe (space group Im-3m), so dissolving it gives off heat. By these energies the host can't form from its gas at 1000 K and 1 bar, so that is in the growth that needs the least of it, with a chemical potential, counted from the element at 0 K, of −1.28 eV for Rh, in equilibrium with solid Sr₄RhO₆ from the Materials Project and solid Sr₆Rh₅O₁₅ from the Materials Project. The heat would be −1.11 eV on Sr, 2.44 eV on O1 and 3.27 eV on O2. At saturation the heat on Rh is −0.07 eV, with chemical potentials, counted from the elements at 0 K, of −3.54 eV for Fe and −1.28 eV for Rh, in equilibrium with solid Sr₄RhO₆ from the Materials Project, solid Sr₂FeO₄ from the Materials Project and solid Sr₆Rh₅O₁₅ from the Materials Project. With little or no cost even then, it may dissolve far beyond the dilute limit, or form a compound that isn't listed. r²SCAN puts the magnetic metal Fe too low in energy beside many of its compounds, so a heat that is counted from it may be some tenths of an eV too high, above all where the solute loses its moment.", "With the Fe on Rh, relaxing moves the nearest atoms: 6 O by 0.01 Å inwards on average. The Fe stays on the site, and as nearest neighbours has 6 O at 1.93 to 1.99 Å. By the cell's stress and the host's bulk modulus, each atom of Fe would shrink the crystal by 1.7 Å³, or 12% of a mean atom's volume. The solute is set against the supercell relaxed without it, which lies 0.03 eV under the undistorted crystal. The Fe has a moment of 3.57 μB, along the host's. It changes the crystal's net moment by +4.03 μB.", "On Sr the Fe would change the volume by −4.1 Å³, has a moment of 3.70 μB along the host's, and has 9 O at 1.88 to 3.42 Å. On O1 it would change the volume by +11.7 Å³, ends 1.45 Å off the site, has a moment of 3.21 μB along the host's, and has 4 O at 1.94 to 2.13 Å and 2 Rh at 2.31 Å.", "With the Fe on O2, a check fails. One Sr lies 6.2 Å away, about as far as the supercell reaches, yet its bond to one O, which is 6.2 Å from the defect, goes from 2.77 to 3.11 Å. So the distortion may be that of the defect and its copies together, and a lone one's may differ. It changes the moments of atoms over 5.1 Å away by up to 0.4 μB, so the supercell has left the crystal's magnetic state. That bears only on a much dearer site's figure.", "No site between the atoms was calculated. Each cell was relaxed again after the Fe had been pushed 0.3 Å off its place, so that no symmetry could hold it. That lowered the cell's energy by 0.04 eV for the lone Fe on Rh, 3.79 eV for the lone Fe on O1 and 2.46 eV for the lone Fe on O2, and the results above are for those forms. A lower form may still have been missed. Zero-point motion and the entropy of vibrations are left out.", "The remaining notes are on the crystal's structure and ground state.", "The crystal lies 12 meV per atom above another structure of this formula, one from the Materials Project in space group I4_1/acd.", "The magnetic order is undecided, since the lowest states are too close to rank with confidence.", "The ground state leaves out spin–orbit coupling, which is strong on Rh, and can change or remove the moments, and with them the order and any gap."]}, "run_times": {"this_property": ["Choice of a supercell: 2 s on 16 vCPUs (AMD EPYC).", "r²SCAN single point, 28 runs (spin-polarised): from 6 s (7 atoms, 1,728 k-points) to 19 min (63 atoms, 192 k-points) on 16 vCPUs, summing to 1.8 h.", "r²SCAN relaxation in a fixed cell, 16 runs (63 atoms, 3×3×3 k-mesh, spin-polarised): from 24 s (4 steps) to 8.8 min (15 steps) on 16 vCPUs, summing to 47 min.", "r²SCAN relaxation in a fixed cell (63 atoms, 3×3×3 k-mesh, spin-polarised, 12 steps): 27 min on 16 vCPUs (Intel Xeon).", "Together these used 49 vCPU-hours.", "Its runs, timed or not, include those on the perfect crystal, but not any shared ones behind its elements' energies and its competing phases."]}}